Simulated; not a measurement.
{"formula": "MnAl", "space_group": "I4_1/amd", "property": "magnetocrystalline anisotropy and orbital moments", "method": {"name": "r²SCAN with spin–orbit coupling, in the projected form, by second variation, summed by tetrahedra", "program": "dft", "known_error": "On 20 ferromagnetic metals in our tests, given their measured structures and orders, it had the measured easy direction for 16 and the anisotropy constant within a factor of two for 10, but another order can reverse its sign. r²SCAN has no unique form for spins that can tilt. On 60 random magnets with small cells, in the DFT code but with smearing, older PAW data and coarser k-meshes, the spin–orbit part in its multicollinear form, which we trust less, differed from the projected form's by a median of 21%, and had the other sign for 6. In the projected form, second variation came within 10% of self-consistent runs for 56 of the 58 of those that had both."}, "notes": ["These values belong to the calculated collinear order, which may well not be the real one, and another order would have others.", "The anisotropy is for 0 K, and includes the dipolar energy. We haven't tested the orbital moments against measurements.", "The remaining notes are on the crystal's structure and ground state.", "r²SCAN can give a metal moments that are too large, or that the real one lacks, and can choose the wrong order.", "r²SCAN's large moments on Mn made several metals' volumes over 5% too large in our tests."], "caution": "The crystal's structure or ground state is in some doubt; see the notes after the results.", "values": {"anisotropy_constant_MJ_per_m3": -0.22, "anisotropy_energy_meV_per_magnetic_atom": -0.038, "easy_plane_at_right_angles_to": "c", "direction_is_clear_of_the_k_point_error": true, "field_that_turns_it_out_of_the_plane_T": 0.43, "spin_magnetisation_T": 1.27, "orbital_moments_μB": {"spins along c": {"Mn": 0.011}, "spins along a": {"Mn": 0.015}}}, "measured": ["Measured on MnAl (L1_0): magnetic anisotropy constant 1.7 MJ/m³ (298 K, uniaxial constant Ku).", "Measured on MnAl (L1_0, P4/mmm): magnetic anisotropy constant 1.7 MJ/m³ (K1).", "Measured on MnAl (P4/mmm): magnetic anisotropy constant 1.7 MJ/m³.", "Measured on MnAl (L1_0, P4/mmm): saturation magnetisation 0.704 T.", "Measured on MnAl (phase not stated): saturation magnetisation 0.704 T."], "structure": {"origin_choice": 2, "cell": {"a": 3.673, "c": 8.257}, "sites": [["Mn", "4a", 0, 0.75, 0.125], ["Al", "4b", 0, 0.25, 0.375]], "relaxed_in": "r²SCAN", "starting_structure": "a calculated one from the Alexandria database"}, "ground_state": {"method": "r²SCAN", "program": "dft", "energy_above_hull_meV_per_atom": 37, "magnetic_order": "ferromagnetic"}, "notes_on_the_results": {"notes": ["Spin–orbit coupling is added to the collinear state by second variation. In r²SCAN the spin moments within atomic spheres are Mn 3.18, Al −0.14 μB.", "The spins lie in the plane at right angles to c. Along c they cost 0.0376 meV per magnetic atom more, so K = −0.216 MJ/m³, to within about 0.007 from the k-points and how they are summed.", "In meV per magnetic atom, the energy along a less that along c is made of −0.066 from spin–orbit coupling in second variation with smearing, −0.001 from removing the smearing and +0.030 from the dipolar fields between the atoms (without a sample's shape). Half the change in each element's spin–orbit energy is Mn −0.063, Al −0.003. That splits what two elements cause together equally between them, and would add up to the first part if second order were exact.", "Orbital moments are means over a site's atoms, projected on orthogonalised (Löwdin) atomic orbitals, in second variation, and positive where parallel to the atom's spin.", "As a magnet it has no easy axis, and so no magnetic hardness.", "The dipolar part is summed over the spin density of the run without spin–orbit coupling. It leaves out each atom's field on itself, taking an atom to be all the points that lie nearest to it. With touching spheres as the atoms, it would be +0.029 meV per magnetic atom, in place of +0.030.", "In its projected form, r²SCAN sees the spin density only along the direction that is being tested, so a tilt of the spins away from that direction has no exchange field.", "The finest k-mesh has 6,912 points. The directions' energies are summed on it by tetrahedra, which have no smearing but converge more slowly with the k-mesh. The density, the spin and orbital moments and the elements' shares have a Gaussian smearing of 0.1 eV. The PAW data and the cutoff, of 528 eV, are the defaults of the DFT code.", "The remaining notes are on the crystal's structure and ground state.", "The crystal lies 37 meV per atom above another structure of this formula, one from the Materials Project in space group P4/mmm."]}, "run_times": {"this_property": ["r²SCAN single point (4 atoms, 864 k-points, spin-polarised): 10 s on 4 vCPUs (Intel Xeon).", "NumPy and SciPy, dipolar sum over the spin density: 2 s on 4 vCPUs (Intel Xeon).", "r²SCAN single point with force-theorem magnetic anisotropy, continued from the converged state (4 atoms, 864 k-points, 6,912-point k-mesh for the non-self-consistent bands, spin-polarised): 65 s on 4 vCPUs (Intel Xeon).", "Together these used 5.1 vCPU-minutes."]}}